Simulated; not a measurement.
{"formula": "RbKHfTe3", "space_group": "P2_1/m", "property": "relaxed structure and formation energy", "method": {"name": "r²SCAN+rVV10", "program": "dft"}, "notes": ["A learned potential took the relaxation's first steps, and DFT finished it. No distortion of lower symmetry was looked for, except any that an order of spins or orbitals brings, so the crystal may be unstable against one.", "The values with spin–orbit coupling rest on a further run, with no atom moved. All the others leave it out.", "The hull is built from a list of measured and predicted phases of these elements, in the same method. Most of those were relaxed by a learned potential and then loosely by DFT, which in a few left the potential's cell as it was.", "In our tests the cohesive energies of 22 transition metals missed by 0.4 eV per atom on average, and a compound carries its elements' errors in proportion.", "A label such as Te1 counts that element's sites, in the structure's order.", "The formation energy is relative to bcc Rb, bcc K, hcp Hf and trigonal Te.", "Our list of phases has no other structure of this formula, so none was compared.", "Without spin–orbit coupling, a narrow gap in r²SCAN+rVV10 of a compound of Sb, Te, Hg or Tl can be too wide as well as too narrow.", "With spin–orbit coupling a gap in r²SCAN+rVV10 is usually too narrow, so it needn't be nearer the real one than the gap without."], "values": {"formation_energy_eV_per_atom": -1.174, "energy_above_hull_meV_per_atom": 5, "cohesive_energy_eV_per_atom": 3.83, "band_gap_eV": 0.92, "gap_is_direct": true, "least_direct_gap_eV": 0.92, "density_g_per_cm3": 5.34, "volume_Å3_per_atom": 35.58, "magnetic_order": "none", "formation_energy_with_spin_orbit_eV_per_atom": -1.167, "band_gap_with_spin_orbit_eV": 0.77, "least_direct_gap_with_spin_orbit_eV": 0.77, "dimensions_of_bonding": 3, "is_polar": false, "nearest_neighbours_Å": {"Hf–Te": 2.73, "K–Te": 3.4, "Rb–Te": 3.59}, "neighbours": {"Rb": "6 Te at 3.59 to 3.66 Å [RbTe₆ octahedron, angles 71 to 107°]", "K": "6 Te at 3.40 to 3.54 Å", "Hf": "6 Te at 2.73 to 3.08 Å [HfTe₆ octahedron, uneven bonds, angles 80 to 98°]", "Te1": "3 Hf (2 at 2.97 and 1 at 3.08 Å) and 3 K (2 at 3.51 and 1 at 3.54 Å)", "Te2": "2 Hf at 2.91 Å (95° apart), 1 K at 3.44 Å and 3 Rb (1 at 3.62 and 2 at 3.66 Å)", "Te3": "1 Hf at 2.73 Å, 2 K at 3.40 Å and 3 Rb (2 at 3.59 and 1 at 3.64 Å)"}, "lowest_mixture_of_other_formulas": [{"formula": "K2HfTe3", "space_group": "C2/m", "share_of_atoms": 0.5, "formation_energy_eV_per_atom": -1.176, "structure_is_from": "OQMD"}, {"formula": "Rb2HfTe3", "space_group": "P2_1/c", "share_of_atoms": 0.5, "formation_energy_eV_per_atom": -1.182, "structure_is_by_analogy": true}], "energy_above_that_mixture_meV_per_atom": 5}, "structure": {"cell": {"a": 8.553, "b": 4.278, "c": 11.715, "beta": 95.12}, "sites": [["Rb", "2e", 0.2471, 0.25, 0.4797], ["K", "2e", 0.9205, 0.25, 0.8581], ["Hf", "2e", 0.5986, 0.25, 0.1671], ["Te", "2e", 0.3104, 0.25, 0.9894], ["Te", "2e", 0.5518, 0.25, 0.7149], ["Te", "2e", 0.8775, 0.25, 0.2997]], "relaxed_in": "r²SCAN+rVV10", "before_relaxation": {"source": "a calculated one from the Open Quantum Materials Database", "space_group": "P2_1/m", "cell": {"a": 8.692, "b": 4.312, "c": 11.866, "beta": 95.27}, "sites": [["Rb", "2e", 0.2474, 0.25, 0.4817], ["K", "2e", 0.9191, 0.25, 0.8579], ["Hf", "2e", 0.5987, 0.25, 0.167], ["Te", "2e", 0.3145, 0.25, 0.9894], ["Te", "2e", 0.5499, 0.25, 0.7163], ["Te", "2e", 0.876, 0.25, 0.2973]]}}, "notes_on_the_results": {"notes": ["Through its 6 Te, Hf shares edges with 4 Hf. That count leaves out Rb and K.", "The relaxed crystal is itself among the listed phases, one from OQMD.", "No moments survive from a start with parallel spins.", "The band gap is direct, at Γ."], "on_the_method": {"known_error": "On compounds with a large volume per atom in our tests, it missed measured formation enthalpies by 0.06 eV per atom and volumes by 1.7% on average. Its competing phases and elements may have used any of our builds. Put on one zero, their energies agreed within 0.13 meV per atom in nine of ten, but about one magnetic run in fifty ended in another state."}}, "run_times": {"relaxation_and_ground_state": ["The learned potential PET-MAD, first guess at the structure, which DFT may not use (12 atoms): 18 s on 4 vCPUs (AMD EPYC).", "r²SCAN+rVV10 single point, 2 runs (12 atoms): 16 s (30 k-points) and 33 s (24 k-points, spin-polarised) on 4 vCPUs (Intel Xeon).", "r²SCAN+rVV10 single point (12 atoms, 128 k-points): 11 s on 16 vCPUs (Intel Xeon).", "r²SCAN+rVV10 relaxation, 3 runs (12 atoms): from 8 s (48 k-points, 4 steps) to 15 s (24 k-points, 8 steps) on 16 vCPUs, summing to 37 s.", "r²SCAN+rVV10 single point with band energies, 2 runs (12 atoms, 60 k-points): 13 s (bands at 5 k-points) and 38 s (bands at 116 k-points) on 16 vCPUs (Intel Xeon).", "r²SCAN+rVV10+SOC single point with band energies, 2 runs (12 atoms, 30 k-points): 12 s (with a search for the band edges over many further k-points) and 25 s (bands at 12 k-points) on 16 vCPUs.", "Together these used 41 vCPU-minutes."]}}